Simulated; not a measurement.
{"formula": "Na2HPO4·H2O", "space_group": "P-1", "property": "Bader charges", "method": {"name": "r²SCAN, with Bader's analysis of the density", "program": "our DFT code", "known_error": "In our tests on over 100 crystals, our DFT code's and VASP's mean charges of an element differed by 0.01 e in the median, and by about 0.3 e at most, in perchlorates, where our DFT code's match a calculation with all the electrons."}, "notes": ["Sites are numbered by element in the order of the structure's list, and are given only where an element's atoms differ by 0.05 e or more.", "A Bader charge is not an oxidation state: in a salt it's usually smaller, and in an alloy it also counts how the atoms share the space.", "Our own script averages the atoms' charges, and gives any maximum of the density on a bond between two like atoms of a non-metal or metalloid to those atoms.", "The remaining notes are on the crystal's structure and ground state.", "The gap in r²SCAN is typically 20 to 30% too narrow, by our tests."], "structure": {"cell": {"a": 5.547, "b": 5.689, "c": 7.894, "alpha": 103.38, "beta": 107.89, "gamma": 102.33}, "sites": [["Na", "2i", 0.0166, 0.1647, 0.2147], ["Na", "2i", 0.2329, 0.7771, 0.4301], ["H", "2i", 0.2505, 0.3623, 0.9437], ["H", "2i", 0.3007, 0.7829, 0.1156], ["H", "2i", 0.4454, 0.0719, 0.1589], ["P", "2i", 0.3695, 0.4151, 0.7057], ["O", "2i", 0.2048, 0.2682, 0.8084], ["O", "2i", 0.2715, 0.9414, 0.0992], ["O", "2i", 0.2707, 0.6413, 0.6883], ["O", "2i", 0.3038, 0.2142, 0.5203], ["O", "2i", 0.3323, 0.5058, 0.1715]], "relaxed_in": "r²SCAN", "starting_structure": "a calculated one from the Materials Project"}, "values": {"mean_charges_e": {"Na": 0.89, "H": 0.63, "P": 3.85, "O": -1.51}, "charges_of_unlike_sites_e": {"O1": -1.48, "O2": -1.29, "O3": -1.59, "O4": -1.6, "O5": -1.56}, "mean_basin_volumes_Å3": {"Na": 8.5, "H": 1.6, "P": 2.9, "O": 17.0}}, "ground_state": {"method": "r²SCAN", "program": "our DFT code", "energy_above_hull_meV_per_atom": 0, "magnetic_order": "none"}, "run_times": {"this_property": ["Our DFT code, r²SCAN single point with Bader charges (22 atoms, 216 k-points): 12 s on 16 vCPUs (AMD EPYC)."]}}